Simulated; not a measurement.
{"formula": "Pt14AgSb", "space_group": "Cmmm", "property": "Bader charges", "method": {"name": "r²SCAN, with Bader's analysis of the density", "program": "our DFT code", "known_error": "In our tests on over 100 crystals, our DFT code's and VASP's mean charges of an element differed by 0.01 e in the median, and by about 0.3 e at most, in perchlorates, where our DFT code's match a calculation with all the electrons."}, "notes": ["Sites are numbered by element in the order of the structure's list, and are given only where an element's atoms differ by 0.05 e or more.", "A Bader charge is not an oxidation state: in a salt it's usually smaller, and in an alloy it also counts how the atoms share the space.", "Our own script averages the atoms' charges, and gives any maximum of the density on a bond between two like atoms of a non-metal or metalloid to those atoms.", "Electrons between the atoms, as in an electride, count as an atom's unless the density has a maximum there.", "The values leave out spin–orbit coupling."], "structure": {"cell": {"a": 5.504, "b": 9.589, "c": 9.612}, "sites": [["Pt", "2a", 0, 0, 0], ["Pt", "2b", 0.5, 0, 0], ["Pt", "4e", 0.25, 0.25, 0], ["Pt", "4f", 0.25, 0.25, 0.5], ["Pt", "8n", 0, 0.2533, 0.2486], ["Pt", "8o", 0.2468, 0, 0.2491], ["Ag", "2c", 0.5, 0, 0.5], ["Sb", "2d", 0, 0, 0.5]], "relaxed_in": "r²SCAN", "starting_structure": "a calculated one from the Alexandria database"}, "values": {"mean_charges_e": {"Pt": -0.09, "Ag": 0.26, "Sb": 0.99}, "charges_of_unlike_sites_e": {"Pt1": 0.01, "Pt2": -0.02, "Pt3": -0.01, "Pt4": -0.27, "Pt5": -0.03, "Pt6": -0.13}, "mean_basin_volumes_Å3": {"Pt": 16.1, "Ag": 13.7, "Sb": 14.9}}, "ground_state": {"method": "r²SCAN", "program": "our DFT code", "energy_above_hull_meV_per_atom": 43, "magnetic_order": "none"}, "run_times": {"this_property": ["Our DFT code, r²SCAN single point with Bader charges (16 atoms, 864 k-points): 33 s on 16 vCPUs (Intel Xeon)."]}}